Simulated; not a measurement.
{"material": "amorphous SiO₂/largely crystalline HfO₂ with an oxide layer of 75% Sr and 25% Pr", "family": "dipole layers between amorphous silica and largely crystalline hafnia", "design": {"dopant": "Sr", "codopant": "Pr", "share": 25}, "added_cations_1e14_per_cm2": {"Pr": 1.81, "Sr": 5.44}, "method": "Learned potentials made this structure. NEP89 quenched the two films, and PET-MAD relaxed them, and then, with every mass set to 25 u, melted the middle of the stack at 5000 K, held it at 3200 K for 4.5 ps, cooled it to 1400 K in 9 ps and then to 100 K, and relaxed it. r²SCAN in our DFT code at 500 eV (PAW, Γ point, dipole correction) then relaxed it for up to 12 steps, towards 0.12 eV/Å. Atoms tagged 0 stayed where the potentials put them, and those tagged 2 moved as one body. The undoped stacks' and crystalline oxides' values were calculated beforehand in our DFT code, with the same PAW files. A threshold shift is the vacuum step of a blank, which is the same stack with a layer of HfO₂, less this stack's. The learned potential is poor for open 4f shells, so it melted La in place of Pr, and only the DFT relaxation tells the two apart. There Pr is trivalent, with its 4f electrons held in the core, so their levels are left out of the gap.", "check_against_measurements": "This method missed its check: for six elements, differences between mean shifts were 0.32 V off, where 0.25 was allowed and predicting no change gives 0.44. That supports a large change's direction, and not its size. The other quantities are unchecked. No measured shift was compared for Pr. Measured with Sr alone, in other stacks: the most negative of five caps of unknown dose (Kirsch et al., Applied Physics Letters, 2008), whose shifts were 0.25 to 0.6 V in size (Sivasubramani et al., VLSI Symposium 2007).", "limits": "There is no silicon channel, gate metal or fixed charge, and the layer was put at the interface by hand. The potentials have no explicit long-range electrostatics. PET-MAD's energies favour large dipoles more than r²SCAN's do, so it probably exaggerates differences between layers. The slab's free faces can set its gap. The melt's height is fixed by an assumed volume for each oxide, which the added thickness mostly repeats.", "note": "This is one small glass. Its step scatters from glass to glass by 0.6 to 1.2 V, depending on the layer, so only the mean of many is a prediction. A state's shares are as our DFT code divides it among the atoms, and another division would give other shares.", "caution": "Some of these results are doubtful; see the notes after them.", "zero_of_the_shifts": "The blank only adds HfO₂ to HfO₂, which should shift nothing, yet its vacuum step lies 0.26 ± 0.05 V from that of the stack with no layer, for an unknown cause. So the zero of these shifts is unsure by about that much, and those from the blank were mostly more negative than the measured ones.", "threshold_shift_of_all_cells_V": {"mean": -0.888, "standard_error": 0.077, "cells": 127, "mean_from_the_stack_with_no_layer": -0.621}, "r2SCAN": {"vacuum_step_hafnia_less_silica_eV": -0.348, "slab_gap_eV": 3.998, "highest_filled_state_shares": {"O": 0.95, "Si": 0.0, "Hf": 0.05, "Sr": 0.0, "Pr": 0.0}, "lowest_empty_state_shares": {"O": 0.46, "Si": 0.0, "Hf": 0.53, "Sr": 0.0, "Pr": 0.0}, "threshold_shift_V": -1.26, "largest_force_left_eV_per_angstrom": 1.493, "dopants": {"Pr": {"effective_coordination_number": 4.94, "oxygen_bond_angstrom": 2.393, "share_of_its_oxygens_on_Si": 0.2, "share_of_its_oxygens_on_Hf": 0.8}, "Sr": {"effective_coordination_number": 5.21, "oxygen_bond_angstrom": 2.52, "share_of_its_oxygens_on_Si": 0.36, "share_of_its_oxygens_on_Hf": 0.77}}, "Si_O_Si_bridges": 44, "oxygens_on_one_Si": 8, "O_O_bonds": 0}, "structure_from_the_learned_potentials": {"cell_angstrom": [10.5, 10.5, 29.0], "elements": "O O O Si O Si O Si O O O Si Si O Si O Si O O Si O O O Si Si O O O Si Si O Si O Si O Si O Si O Si O O Si O Si O O O O Si O O O O O O O O O O Si O Si O Si O O O O O Si O Hf Hf O Hf O O O O O O Hf O Hf Hf O Hf O Hf O O O O O Hf Hf Hf O O Hf O Hf O O O O Hf Hf O O O Hf O O O Hf O O Hf O O O Hf O O O O O O Hf O Hf O O O Hf O O Hf O O Hf O Sr Sr Pr Sr O Sr Pr O Sr O O O O Sr O O O", "tags": "11101001101000111110100100000011100101010110010010110101001111001000111022211212212212111122111211121212112121212212112221222121211121221212122111111111111111111", "positions_angstrom": [[2.585, 5.946, 10.038], [1.31, 9.237, 12.859], [4.633, 0.509, 9.99], [3.048, 6.274, 8.558], [4.127, 4.939, 11.968], [3.704, 4.766, 6.092], [3.866, 1.414, 7.603], [2.42, 9.561, 11.739], [3.17, 0.477, 12.143], [5.513, 8.206, 5.478], [6.86, 4.845, 12.179], [8.765, 9.824, 6.411], [5.03, 0.634, 8.42], [2.208, 0.648, 5.654], [0.196, 5.526, 16.139], [2.307, 9.421, 16.792], [5.624, 7.22, 9.094], [6.007, 8.436, 10.094], [8.339, 1.61, 9.987], [8.962, 6.721, 6.602], [1.522, 5.406, 12.298], [8.94, 5.704, 7.881], [10.147, 10.12, 5.566], [2.631, 4.912, 11.237], [7.987, 1.631, 8.397], [7.657, 6.452, 5.631], [0.04, 3.918, 9.039], [5.44, 9.821, 7.528], [5.764, 9.775, 5.921], [8.961, 4.293, 8.678], [9.253, 6.078, 16.698], [5.216, 8.524, 11.529], [1.317, 1.552, 8.956], [3.611, 1.467, 6.003], [2.461, 5.691, 5.49], [5.572, 5.684, 11.646], [8.666, 0.412, 7.6], [0.439, 4.629, 13.271], [1.766, 6.825, 7.736], [1.025, 10.448, 9.157], [6.324, 6.992, 7.675], [8.282, 4.491, 10.123], [4.711, 0.764, 11.631], [6.371, 1.542, 8.47], [6.106, 6.777, 6.07], [0.099, 2.155, 11.12], [8.414, 3.063, 7.748], [5.112, 5.533, 5.667], [3.6, 8.417, 11.638], [1.471, 6.856, 6.127], [5.686, 5.874, 10.032], [10.118, 10.286, 9.983], [4.819, 0.511, 5.326], [0.304, 5.764, 14.483], [8.879, 8.308, 7.007], [5.24, 2.092, 12.296], [3.632, 4.993, 7.713], [3.628, 3.132, 5.68], [2.027, 9.697, 10.161], [8.702, 6.786, 11.552], [9.492, 0.96, 10.928], [5.673, 7.178, 12.343], [1.202, 9.896, 6.073], [1.726, 8.403, 5.593], [8.407, 5.26, 11.572], [1.096, 9.805, 7.677], [4.09, 7.516, 8.756], [7.354, 10.024, 5.594], [9.451, 4.408, 12.554], [2.25, 3.473, 10.588], [0.926, 2.829, 9.885], [10.402, 6.494, 5.86], [4.133, 9.26, 23.24], [9.39, 9.255, 23.252], [5.279, 0.507, 23.674], [8.337, 9.462, 19.525], [1.45, 4.226, 19.948], [0.353, 2.255, 21.855], [9.303, 3.373, 18.585], [5.605, 5.759, 21.855], [5.276, 4.01, 23.669], [9.523, 8.136, 18.57], [4.129, 5.756, 23.239], [8.135, 2.255, 21.669], [5.691, 8.431, 15.185], [1.47, 0.507, 22.137], [9.502, 0.574, 19.491], [5.355, 8.268, 18.552], [0.033, 3.914, 16.339], [5.449, 3.558, 18.135], [0.356, 9.257, 21.857], [8.131, 5.759, 21.668], [4.12, 9.707, 19.266], [5.371, 1.368, 15.417], [7.457, 4.197, 15.027], [1.465, 7.506, 22.133], [7.016, 0.621, 16.281], [3.877, 0.98, 19.909], [6.842, 7.852, 19.876], [2.839, 0.512, 23.613], [3.719, 0.305, 16.216], [0.032, 7.501, 23.667], [2.78, 5.673, 19.605], [5.275, 7.507, 23.671], [5.374, 9.629, 16.89], [4.823, 4.21, 16.352], [8.094, 0.507, 23.631], [6.269, 5.609, 15.83], [4.13, 2.256, 23.242], [7.844, 9.742, 17.578], [2.878, 5.754, 21.65], [4.159, 4.267, 19.381], [1.467, 4.005, 22.135], [2.884, 9.268, 21.652], [10.153, 8.655, 15.37], [5.61, 9.26, 21.86], [8.099, 2.138, 19.592], [6.821, 3.705, 19.99], [2.836, 4.008, 23.608], [9.387, 2.253, 23.252], [0.35, 5.754, 21.852], [7.448, 7.156, 14.826], [8.09, 7.508, 23.625], [6.721, 4.008, 22.151], [0.032, 4.004, 23.67], [7.088, 2.162, 17.728], [2.883, 2.255, 21.651], [3.948, 6.981, 18.563], [2.836, 7.509, 23.603], [6.803, 0.493, 20.029], [8.601, 8.093, 16.397], [1.446, 6.291, 16.79], [9.385, 5.753, 23.251], [1.931, 0.706, 19.853], [8.089, 4.006, 23.625], [8.139, 9.265, 21.669], [8.512, 3.526, 16.615], [0.037, 0.504, 23.672], [1.549, 7.284, 20.059], [6.725, 0.508, 22.154], [4.16, 1.767, 18.151], [5.61, 2.257, 21.861], [6.72, 7.508, 22.152], [6.453, 7.395, 17.011], [9.003, 8.548, 13.052], [8.659, 5.769, 19.272], [1.357, 9.073, 18.811], [3.687, 3.107, 14.314], [5.648, 9.953, 12.16], [1.107, 2.6, 18.279], [2.094, 7.903, 15.011], [7.047, 4.797, 17.568], [0.415, 1.053, 14.268], [1.123, 3.276, 13.718], [3.953, 9.42, 14.699], [7.407, 9.632, 14.974], [4.674, 6.715, 15.066], [7.419, 2.486, 13.228], [9.016, 0.554, 12.395], [8.594, 1.748, 15.57], [2.361, 1.584, 15.676]]}, "structure_after_r2SCAN": {"cell_angstrom": [10.5, 10.5, 29.0], "elements": "O O O Si O Si O Si O O O Si Si O Si O Si O O Si O O O Si Si O O O Si Si O Si O Si O Si O Si O Si O O Si O Si O O O O Si O O O O O O O O O O Si O Si O Si O O O O O Si O Hf Hf O Hf O O O O O O Hf O Hf Hf O Hf O Hf O O O O O Hf Hf Hf O O Hf O Hf O O O O Hf Hf O O O Hf O O O Hf O O Hf O O O Hf O O O O O O Hf O Hf O O O Hf O O Hf O O Hf O Sr Sr Pr Sr O Sr Pr O Sr O O O O Sr O O O", "tags": "11101001101000111110100100000011100101010110010010110101001111001000111022211212212212111122111211121212112121212212112221222121211121221212122111111111111111111", "positions_angstrom": [[2.55, 5.937, 10.031], [1.292, 8.878, 12.716], [4.517, 0.481, 9.935], [3.048, 6.274, 8.558], [4.172, 4.93, 11.879], [3.704, 4.766, 6.092], [3.866, 1.414, 7.603], [2.41, 9.359, 11.66], [3.068, 0.297, 12.133], [5.513, 8.206, 5.478], [6.888, 4.76, 12.163], [8.765, 9.824, 6.411], [5.03, 0.634, 8.42], [2.208, 0.648, 5.654], [0.225, 4.418, 16.126], [2.144, 8.607, 16.435], [5.632, 7.218, 9.099], [6.056, 8.433, 10.084], [8.3, 1.549, 9.991], [8.962, 6.721, 6.602], [1.603, 5.373, 12.374], [8.94, 5.704, 7.881], [10.147, 10.12, 5.566], [2.673, 4.895, 11.225], [7.987, 1.631, 8.397], [7.657, 6.452, 5.631], [0.04, 3.918, 9.039], [5.44, 9.821, 7.528], [5.764, 9.775, 5.921], [8.961, 4.293, 8.678], [9.328, 5.111, 16.602], [5.267, 8.517, 11.52], [1.372, 1.529, 8.97], [3.611, 1.467, 6.003], [2.461, 5.691, 5.49], [5.626, 5.648, 11.658], [8.666, 0.412, 7.6], [0.578, 4.369, 13.21], [1.766, 6.825, 7.736], [1.062, 10.427, 9.147], [6.324, 6.992, 7.675], [8.302, 4.395, 10.137], [4.557, 0.706, 11.559], [6.371, 1.542, 8.47], [6.106, 6.777, 6.07], [0.062, 2.122, 11.052], [8.414, 3.063, 7.748], [5.112, 5.533, 5.667], [3.664, 8.303, 11.525], [1.471, 6.856, 6.127], [5.73, 5.888, 10.044], [10.132, 10.254, 9.905], [4.819, 0.511, 5.326], [0.689, 5.164, 14.684], [8.879, 8.308, 7.007], [5.01, 2.075, 12.179], [3.632, 4.993, 7.713], [3.628, 3.132, 5.68], [2.023, 9.577, 10.104], [8.726, 6.666, 11.506], [9.504, 0.897, 10.858], [5.764, 7.179, 12.367], [1.202, 9.896, 6.073], [1.726, 8.403, 5.593], [8.445, 5.142, 11.6], [1.096, 9.805, 7.677], [4.09, 7.516, 8.756], [7.354, 10.024, 5.594], [9.554, 4.354, 12.582], [2.233, 3.472, 10.582], [0.929, 2.818, 9.863], [10.402, 6.494, 5.86], [3.864, 8.319, 22.884], [9.121, 8.314, 22.896], [5.011, -0.434, 23.318], [8.175, 8.557, 19.157], [1.101, 3.278, 19.697], [0.085, 1.314, 21.499], [9.149, 2.487, 18.282], [5.337, 4.818, 21.499], [5.007, 3.068, 23.313], [9.452, 7.282, 18.282], [3.86, 4.815, 22.883], [7.867, 1.314, 21.313], [5.569, 7.662, 14.909], [1.202, -0.434, 21.781], [9.298, -0.3, 19.189], [5.121, 7.512, 18.298], [-0.208, 2.864, 15.823], [5.3, 2.784, 17.954], [0.088, 8.316, 21.501], [7.862, 4.817, 21.312], [3.856, 8.985, 18.952], [5.144, 0.707, 15.195], [7.27, 3.528, 14.803], [1.197, 6.564, 21.777], [6.823, -0.176, 15.92], [3.68, 0.272, 19.623], [6.61, 7.049, 19.519], [2.571, -0.43, 23.257], [3.582, -0.402, 15.972], [-0.236, 6.56, 23.311], [2.416, 4.722, 19.102], [5.007, 6.566, 23.314], [5.227, 8.936, 16.636], [4.625, 3.544, 16.214], [7.825, -0.434, 23.274], [6.052, 4.865, 15.663], [3.862, 1.315, 22.886], [7.79, 8.87, 17.132], [2.61, 4.812, 21.294], [3.85, 3.354, 19.093], [1.198, 3.064, 21.779], [2.616, 8.327, 21.296], [9.999, 7.857, 15.093], [5.342, 8.319, 21.504], [7.907, 1.213, 19.253], [6.537, 2.719, 19.678], [2.568, 3.067, 23.252], [9.119, 1.311, 22.896], [0.082, 4.813, 21.496], [7.431, 6.42, 14.767], [7.822, 6.566, 23.269], [6.452, 3.066, 21.795], [-0.236, 3.063, 23.314], [6.903, 1.354, 17.408], [2.615, 1.314, 21.295], [3.592, 6.332, 18.433], [2.568, 6.568, 23.246], [6.596, -0.426, 19.645], [8.613, 7.118, 16.247], [1.38, 4.51, 17.277], [9.116, 4.812, 22.895], [1.727, -0.131, 19.515], [7.821, 3.065, 23.269], [7.871, 8.324, 21.313], [8.246, 2.754, 16.404], [-0.232, -0.437, 23.316], [1.106, 6.241, 19.713], [6.457, -0.433, 21.798], [3.994, 0.985, 17.857], [5.341, 1.316, 21.505], [6.452, 6.567, 21.796], [6.115, 6.639, 16.75], [8.89, 8.445, 12.934], [9.4, 4.843, 19.25], [1.51, 8.188, 18.611], [3.578, 2.547, 14.262], [5.611, 10.001, 12.063], [0.939, 1.699, 17.942], [1.864, 7.492, 14.412], [6.916, 4.05, 17.382], [0.232, 0.976, 14.191], [1.253, 2.957, 13.385], [3.862, 8.745, 14.405], [6.994, 9.056, 14.396], [4.599, 5.914, 14.61], [7.245, 2.018, 12.987], [9.048, 0.4, 12.294], [8.326, 1.031, 15.225], [2.184, 0.921, 15.559]]}, "notes_on_the_results": {"known_limit": "Where our DFT code holds a lanthanide's 4f shell in the core, it uses pslibrary's PAW files with an added f projector. That projector was set by agreement with VASP, so a repeat in VASP isn't wholly independent. "}, "run_times": ["melt and quench of 2 cells with the learned potential PET-MAD, 64 runs (161 atoms): 2,069 to 5,123 s each on 4 vCPUs (AMD EPYC, Intel Xeon).", "r²SCAN relaxation in our DFT code, 127 runs (161 atoms): 134 to 1,292 s each on 16 vCPUs (AMD EPYC, Intel Xeon).", "HSE06 single point in our DFT code, 4 runs (161 atoms): 418 to 782 s each on 16 vCPUs (AMD EPYC, Intel Xeon)."]}